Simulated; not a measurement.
{"formula": "Gd2W2O9", "space_group": "Cmcm", "property": "electric field gradients and quadrupole couplings", "method": {"name": "r²SCAN", "program": "dft", "known_error": "In our tests on 74 crystals, none a known magnet or with a U, 83 quadrupole couplings lay typically 10% from the measured ones, but small ones can be far off, and in four salts with nearly degenerate d orbitals Fe's Mössbauer splittings were mostly 1.6 to 3 times too large."}, "notes": ["The gradients are for atoms at rest. Vzz is the tensor's principal value of largest size. A coupling is the size of eQVzz/h, for the isotope's tabulated quadrupole moment Q (Stone, IAEA, INDC(NDS)-0833, 2021). A site's number counts its element's sites in the structure's order.", "Spin–orbit coupling is left out, which can move the gradients at and beside Gd and W. In our tests it moved some heavy elements' by next to nothing, and Bi's in Bi₂Se₃ by over half.", "The gradient at Gd1 and Gd2 is less sure than the known error says: in our tests on three metals, Gd's was 0.4 to 1.6 times the measured one.", "We haven't compared a gradient at W1, W2 and W3 with measurement, so the known error doesn't cover it.", "The gradients are those of the magnetic state, whose order, uneven filling of the orbitals or slight distortion can give a site a gradient or an asymmetry that the structure's symmetry forbids. Where it makes a site's atoms differ, the largest is given. An NQR line leaves out the hyperfine field of that order, which would split it.", "The remaining notes are on the crystal's structure and ground state.", "The gap in r²SCAN is typically 20 to 30% too narrow, by our tests.", "With spin–orbit coupling a gap in r²SCAN is usually too narrow, so it needn't be nearer the real one than the gap without.", "r²SCAN can choose the wrong magnetic order, or give one to a crystal that really has none."], "caution": "Some of these results are doubtful; see the notes after them.", "values": {"sites": {"Gd1": {"Vzz_1e21_V_per_m2": -35.4, "asymmetry": 0.06, "isotope": "155Gd", "quadrupole_coupling_size_MHz": 1088, "highest_NQR_line_MHz": 544}, "Gd2": {"Vzz_1e21_V_per_m2": -22.7, "asymmetry": 0.09, "isotope": "155Gd", "quadrupole_coupling_size_MHz": 696, "highest_NQR_line_MHz": 349}, "W1": {"Vzz_1e21_V_per_m2": 14.2, "asymmetry": 0.57}, "W2": {"Vzz_1e21_V_per_m2": 61.0, "asymmetry": 0.99}, "W3": {"Vzz_1e21_V_per_m2": 15.8, "asymmetry": 0.38}, "O1": {"Vzz_1e21_V_per_m2": 7.25, "asymmetry": 0.79, "Vzz_axis": "along c", "isotope": "17O", "quadrupole_coupling_size_MHz": 4.49, "highest_NQR_line_MHz": 1.23}, "O2": {"Vzz_1e21_V_per_m2": 2.44, "asymmetry": 0.23, "Vzz_axis": "along c", "isotope": "17O", "quadrupole_coupling_size_MHz": 1.51, "highest_NQR_line_MHz": 0.448}, "O3": {"Vzz_1e21_V_per_m2": -3.17, "asymmetry": 0.98, "isotope": "17O", "quadrupole_coupling_size_MHz": 1.96, "highest_NQR_line_MHz": 0.52}, "O4": {"Vzz_1e21_V_per_m2": -3.44, "asymmetry": 0.69, "Vzz_axis": "along c", "isotope": "17O", "quadrupole_coupling_size_MHz": 2.13, "highest_NQR_line_MHz": 0.592}, "O5": {"Vzz_1e21_V_per_m2": 2.6, "asymmetry": 0.47, "Vzz_axis": "at 62° to its shortest bond (to W)", "isotope": "17O", "quadrupole_coupling_size_MHz": 1.61, "highest_NQR_line_MHz": 0.464}, "O6": {"Vzz_1e21_V_per_m2": 1.68, "asymmetry": 0.63, "Vzz_axis": "along c", "isotope": "17O", "quadrupole_coupling_size_MHz": 1.04, "highest_NQR_line_MHz": 0.293}, "O7": {"Vzz_1e21_V_per_m2": 2.24, "asymmetry": 0.04, "Vzz_axis": "along a", "isotope": "17O", "quadrupole_coupling_size_MHz": 1.39, "highest_NQR_line_MHz": 0.417}, "O8": {"Vzz_1e21_V_per_m2": 2.76, "asymmetry": 0.93, "Vzz_axis": "towards a neighbouring W", "isotope": "17O", "quadrupole_coupling_size_MHz": 1.71, "highest_NQR_line_MHz": 0.457}, "O9": {"Vzz_1e21_V_per_m2": 1.46, "asymmetry": 0.97, "isotope": "17O", "quadrupole_coupling_size_MHz": 0.905, "highest_NQR_line_MHz": 0.24}}}, "structure": {"cell": {"a": 15.49, "b": 11.803, "c": 7.144}, "sites": [["Gd", "8e", 0.2738, 0, 0], ["Gd", "8g", 0.1426, 0.2308, 0.25], ["W", "4a", 0, 0, 0], ["W", "4c", 0, 0.4529, 0.25], ["W", "8g", 0.1227, 0.7718, 0.25], ["O", "4b", 0, 0.5, 0], ["O", "4c", 0, 0.0581, 0.25], ["O", "4c", 0, 0.302, 0.25], ["O", "4c", 0, 0.7316, 0.25], ["O", "8g", 0.1192, 0.4692, 0.25], ["O", "8g", 0.2124, 0.0795, 0.25], ["O", "8g", 0.2317, 0.8439, 0.25], ["O", "16h", 0.0861, 0.1084, 0.5604], ["O", "16h", 0.1476, 0.3173, 0.5496]], "relaxed_in": "r²SCAN", "starting_structure": "a calculated one from the Materials Project"}, "ground_state": {"method": "r²SCAN", "program": "dft", "energy_above_hull_meV_per_atom": 58, "magnetic_order": "antiferromagnetic", "kind_of_order_is_decided_in_this_method": false}, "notes_on_the_results": {"notes": ["By Löwdin's projections, O1's p orbital along the axis of Vzz holds 1.52 electrons, and the two across it 1.70 each on average; O3's p orbital along the axis of Vzz holds 1.65 electrons, and the two across it 1.58 each on average; O4's p orbital along the axis of Vzz holds 1.69 electrons, and the two across it 1.62 each on average. These counts move charge from anions to cations, so they compare only between sites with like neighbours, and to about 0.03 electron. In our tests an imbalance of under 0.2 electron followed the gradient poorly.", "Where the asymmetry is near 1, Vzz's sign and axis say little.", "The remaining notes are on the crystal's structure and ground state.", "The crystal's relaxation began in space group C222_1 with 52 atoms in the primitive cell, and ended within 0.03 Å of the higher symmetry of space group Cmcm.", "Another structure of this formula, one from the Materials Project in space group P2_1/c, lies 58 meV per atom below the crystal.", "The magnetic order is undecided, since the lowest states are too close to rank with confidence.", "The ground state's band edges weren't searched for again with spin–orbit coupling, so its gap with that may be too wide."]}, "run_times": {"this_property": ["r²SCAN single point with electric field gradients (52 atoms, 72 k-points, spin-polarised): 3.3 min on 16 vCPUs (AMD EPYC).", "r²SCAN single point (52 atoms, 72 k-points, spin-polarised): 9.5 min on 16 vCPUs (Intel Xeon).", "Together these used 3.4 vCPU-hours."]}}